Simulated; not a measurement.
{"pair": "O–Cr", "atomic_numbers": [8, 24], "series": ["Short-range repulsion between O and another atom", "Short-range repulsion between Cr and another atom"], "about": "The energy of two neutral atoms as they're pushed together, over that of the separate atoms in the same method. It sets how an ion scatters and slows in plasma etching, sputtering and implantation. Each value is that of the lowest electronic state found with the nuclei at rest. A real collision can be too fast to stay in that state, and can eject electrons, and in a solid the neighbours change the last few eV.", "method": "All-electron calculations in PySCF, spin-unrestricted, with scalar relativity (spin-free X2C), Gaussian nuclei, density fitting and no spin–orbit coupling. The basis is Dyall's uncontracted all-electron triple-zeta one, to which we added even-tempered diffuse functions, and d and f functions in its gaps. It has no counterpoise correction. Of the functionals, r²SCAN is the main one, and only ωB97M-V has a term for dispersion.", "search": "At each distance r²SCAN searched the spins and the numbers of filled σ, π, δ and φ orbitals, in the like double-zeta basis, with real orbitals and the symmetry C2v. It moved one electron at a time, tried the neighbouring distances' configurations and orbitals, and tried opposite spins on the two atoms. The other methods ranked up to twelve of its configurations within 2 eV of its lowest, in that basis. Its own lowest few and each of theirs were then run in the triple-zeta basis, where each method gives its lowest. They all start from r²SCAN's orbitals, so they can miss a state that it puts higher or lacks, as where Hartree–Fock would part the two spins further, or slide into another of the same symmetry. No solution's stability was tested, so one may be a saddle point, and too high. For each free atom, up to eight within 2 eV were run in every method. A d-block atom was also run from every high-spin filling of its s and d orbitals, and of their hybrids. Under about 100 eV, Hartree–Fock then made a like search of its own for the pair, and gives the lower of its two results. MP2 and CCSD(T) weren't run on that search's states.", "correlated_methods": "CCSD(T) is unrestricted MP2 in the triple-zeta basis, plus the difference between CCSD(T) and MP2 in the double-zeta one, without its highest empty orbitals. For the pair it's the lowest over the configurations that are lowest in r²SCAN, ωB97M-V or MP2. A run with an amplitude over 0.6 has broken down, and isn't counted, for the pair or for an atom. CCSD(T) also needs the same Hartree–Fock determinant in both bases. So under 100 eV it isn't given where a jump in the difference between their MP2 correlation energies suggests otherwise, as at about 0.2% of points. MP2 and CCSD(T) correlate all 32 electrons.", "formulas": "ZBL, Kr–C and Molière aren't calculations of this pair. They're the general screened Coulomb formulas that simulators of sputtering and implantation use, with the last two on Firsov's screening length, as in SDTrimSP's manual (Mutzke et al., report IPP 2019-02).", "numerical_checks": "A sample of 89 pairs was searched again, about twice as widely. Atoms with open d shells are the hardest to search, and there is one such atom in 39 of those pairs, and two in 14. Of the sample's 1845 distances, the second search was over 0.05 eV lower at 5 (at worst by 0.08 eV, for Mg–La at 2.2 Å, or 4% of its energy of 2.11 eV), and the first at 4 (at worst by 0.12 eV, for Br–Zr at 2 Å, or 7.1% of its energy of -1.67 eV). At 24 test geometries of 12 pairs, a much finer grid, exact integrals on the same density, and dropping fewer nearly dependent functions each moved r²SCAN's repulsion by at most 0.004 eV, and at most 0.7%.", "lab_check": "This sort of pair hasn't been checked against measurements, which we have only for pairs of noble gases. Pairs of noble gases missed our check against 26 curves of 14 pairs, which were fitted to the scattering of fast beams between 1954 and 1974, and mostly come from one review (Leonas, Sov. Phys. Usp. 15, 266 (1973)). At the middles of those curves, from 0.4 to 78 eV, r²SCAN's closest approach is off by a mean 5.4% (the mark was 5%, the signed mean is +3.7% and the worst 13%), CCSD(T)'s by 5.4% and the ZBL formula's by 9.7%. In its changes between pairs, of a mean 0.61 Å, r²SCAN is off by 21% (the mark was a third), with the right sign in 219 of the 222 over 0.1 Å.", "free_atoms_in_r²SCAN": {"O": {"spin": 2, "highest_filled_level_eV": -7.9}, "Cr": {"spin": 6, "highest_filled_level_eV": -3.82}}, "energies_eV": [{"distance_Å": 0.125, "r²SCAN": 9510.5, "LDA": 9499.2, "PBE0": 9509.7, "ωB97M-V": 9512.2, "Hartree–Fock": 9519.0, "MP2": 9511.4, "CCSD(T)": 9512.5, "ZBL": 9310.6, "Kr–C": 9558.2, "Molière": 9146.2}, {"distance_Å": 0.15, "r²SCAN": 6929.5, "LDA": 6918.6, "PBE0": 6928.8, "ωB97M-V": 6931.2, "Hartree–Fock": 6937.5, "MP2": 6930.7, "CCSD(T)": 6931.6, "ZBL": 6780.9, "Kr–C": 6982.1, "Molière": 6691.0}, {"distance_Å": 0.2, "r²SCAN": 3974.1, "LDA": 3964.4, "PBE0": 3973.2, "ωB97M-V": 3974.8, "Hartree–Fock": 3979.9, "MP2": 3973.9, "CCSD(T)": 3974.5, "ZBL": 3950.3, "Kr–C": 4112.4, "Molière": 3959.6}, {"distance_Å": 0.25, "r²SCAN": 2459.0, "LDA": 2450.5, "PBE0": 2458.2, "ωB97M-V": 2459.5, "Hartree–Fock": 2464.1, "MP2": 2458.1, "CCSD(T)": 2458.8, "ZBL": 2496.4, "Kr–C": 2638.9, "Molière": 2568.2}, {"distance_Å": 0.3, "r²SCAN": 1624.4, "LDA": 1616.7, "PBE0": 1623.7, "ωB97M-V": 1624.8, "Hartree–Fock": 1628.9, "MP2": 1623.3, "CCSD(T)": 1624.0, "ZBL": 1665.7, "Kr–C": 1790.1, "Molière": 1773.8}, {"distance_Å": 0.35, "r²SCAN": 1132.8, "LDA": 1125.7, "PBE0": 1132.1, "ωB97M-V": 1133.2, "Hartree–Fock": 1137.1, "MP2": 1131.8, "CCSD(T)": 1132.4, "ZBL": 1156.6, "Kr–C": 1262.6, "Molière": 1282.0}, {"distance_Å": 0.4, "r²SCAN": 816.4, "LDA": 810.0, "PBE0": 815.7, "ωB97M-V": 816.7, "Hartree–Fock": 820.9, "MP2": 815.6, "CCSD(T)": 816.2, "ZBL": 828.4, "Kr–C": 916.9, "Molière": 958.3}, {"distance_Å": 0.45, "r²SCAN": 591.4, "LDA": 585.4, "PBE0": 590.6, "ωB97M-V": 591.4, "Hartree–Fock": 595.6, "MP2": 590.7, "CCSD(T)": 591.2, "ZBL": 608.5, "Kr–C": 681.2, "Molière": 734.6}, {"distance_Å": 0.5, "r²SCAN": 426.2, "LDA": 420.8, "PBE0": 425.7, "ωB97M-V": 426.6, "Hartree–Fock": 431.3, "MP2": 425.4, "CCSD(T)": 426.6, "ZBL": 456.3, "Kr–C": 515.7, "Molière": 574.1}, {"distance_Å": 0.6, "r²SCAN": 220.1, "LDA": 215.9, "PBE0": 219.8, "ωB97M-V": 220.3, "Hartree–Fock": 224.4, "MP2": 218.5, "CCSD(T)": 220.4, "ZBL": 269.7, "Kr–C": 309.0, "Molière": 365.5}, {"distance_Å": 0.7, "r²SCAN": 116.3, "LDA": 112.8, "PBE0": 116.0, "ωB97M-V": 116.2, "Hartree–Fock": 120.6, "MP2": 115.5, "CCSD(T)": 116.5, "ZBL": 167.8, "Kr–C": 194.2, "Molière": 241.7}, {"distance_Å": 0.8, "r²SCAN": 63.4, "LDA": 60.31, "PBE0": 63.23, "ωB97M-V": 63.3, "Hartree–Fock": 67.62, "MP2": 62.72, "CCSD(T)": 63.66, "ZBL": 108.4, "Kr–C": 126.6, "Molière": 164.0}, {"distance_Å": 0.9, "r²SCAN": 35.1, "LDA": 32.25, "PBE0": 35.01, "ωB97M-V": 34.97, "Hartree–Fock": 39.37, "MP2": 34.57, "CCSD(T)": 35.38, "ZBL": 72.17, "Kr–C": 84.95, "Molière": 113.2}, {"distance_Å": 1.0, "r²SCAN": 18.79, "LDA": 16.06, "PBE0": 18.84, "ωB97M-V": 18.71, "Hartree–Fock": 23.38, "MP2": 18.42, "CCSD(T)": 19.12, "ZBL": 49.18, "Kr–C": 58.38, "Molière": 79.27}, {"distance_Å": 1.1, "r²SCAN": 8.768, "LDA": 6.107, "PBE0": 8.936, "ωB97M-V": 8.593, "Hartree–Fock": 13.71, "MP2": 8.31, "CCSD(T)": 8.764, "ZBL": 34.17, "Kr–C": 40.88, "Molière": 56.08}, {"distance_Å": 1.2, "r²SCAN": 2.488, "LDA": 0.054, "PBE0": 2.833, "ωB97M-V": 2.444, "Hartree–Fock": 7.544, "MP2": 1.97, "CCSD(T)": 2.507, "ZBL": 24.13, "Kr–C": 29.07, "Molière": 40.02}, {"distance_Å": 1.3, "r²SCAN": -1.39, "LDA": -3.392, "PBE0": -0.957, "ωB97M-V": -1.053, "Hartree–Fock": 3.643, "MP2": -1.403, "CCSD(T)": -1.098, "ZBL": 17.3, "Kr–C": 20.93, "Molière": 28.76}, {"distance_Å": 1.4, "r²SCAN": -3.508, "LDA": -5.386, "PBE0": -3.017, "ωB97M-V": -3.111, "Hartree–Fock": 1.406, "MP2": -3.233, "CCSD(T)": -3.083, "ZBL": 12.56, "Kr–C": 15.22, "Molière": 20.79}], "closest_approach": {"about": "The turning point of a head-on collision with that energy in the centre-of-mass frame, by interpolating each method's energies.", "values": [{"energy_eV": 1, "distance_Å": {"r²SCAN": 1.232, "LDA": 1.18, "PBE0": 1.242, "ωB97M-V": 1.235, "MP2": 1.223, "CCSD(T)": 1.235, "ZBL": 2.343, "Kr–C": 2.338, "Molière": 2.397}, "formulas'_errors_in_%_of_r²SCAN's_distance": {"ZBL": 90.1, "Kr–C": 89.7, "Molière": 94.5}, "of_the_methods_but_Hartree–Fock": {"spread_in_%_of_r²SCAN's_distance": 5.0, "against_ZBL": "all stop the atoms closer together"}}, {"energy_eV": 3, "distance_Å": {"r²SCAN": 1.19, "LDA": 1.145, "PBE0": 1.197, "ωB97M-V": 1.188, "Hartree–Fock": 1.323, "MP2": 1.179, "CCSD(T)": 1.19, "ZBL": 1.898, "Kr–C": 1.946, "Molière": 2.026}, "formulas'_errors_in_%_of_r²SCAN's_distance": {"ZBL": 59.6, "Kr–C": 63.5, "Molière": 70.3}, "of_the_methods_but_Hartree–Fock": {"spread_in_%_of_r²SCAN's_distance": 4.4, "against_ZBL": "all stop the atoms closer together"}}, {"energy_eV": 10, "distance_Å": {"r²SCAN": 1.085, "LDA": 1.055, "PBE0": 1.087, "ωB97M-V": 1.083, "Hartree–Fock": 1.155, "MP2": 1.08, "CCSD(T)": 1.085, "ZBL": 1.474, "Kr–C": 1.536, "Molière": 1.631}, "formulas'_errors_in_%_of_r²SCAN's_distance": {"ZBL": 35.8, "Kr–C": 41.6, "Molière": 50.4}, "of_the_methods_but_Hartree–Fock": {"spread_in_%_of_r²SCAN's_distance": 2.9, "against_ZBL": "all stop the atoms closer together"}}, {"energy_eV": 30, "distance_Å": {"r²SCAN": 0.926, "LDA": 0.911, "PBE0": 0.926, "ωB97M-V": 0.925, "Hartree–Fock": 0.952, "MP2": 0.923, "CCSD(T)": 0.928, "ZBL": 1.137, "Kr–C": 1.191, "Molière": 1.287}, "formulas'_errors_in_%_of_r²SCAN's_distance": {"ZBL": 22.8, "Kr–C": 28.6, "Molière": 39.0}, "of_the_methods_but_Hartree–Fock": {"spread_in_%_of_r²SCAN's_distance": 1.8, "against_ZBL": "all stop the atoms closer together"}}, {"energy_eV": 100, "distance_Å": {"r²SCAN": 0.724, "LDA": 0.719, "PBE0": 0.724, "ωB97M-V": 0.724, "Hartree–Fock": 0.732, "MP2": 0.723, "CCSD(T)": 0.725, "ZBL": 0.819, "Kr–C": 0.858, "Molière": 0.934}, "formulas'_errors_in_%_of_r²SCAN's_distance": {"ZBL": 13.1, "Kr–C": 18.5, "Molière": 29.0}, "of_the_methods_but_Hartree–Fock": {"spread_in_%_of_r²SCAN's_distance": 0.8, "against_ZBL": "all stop the atoms closer together"}}, {"energy_eV": 300, "distance_Å": {"r²SCAN": 0.553, "LDA": 0.55, "PBE0": 0.553, "ωB97M-V": 0.553, "Hartree–Fock": 0.555, "MP2": 0.552, "CCSD(T)": 0.553, "ZBL": 0.579, "Kr–C": 0.606, "Molière": 0.647}, "formulas'_errors_in_%_of_r²SCAN's_distance": {"ZBL": 4.7, "Kr–C": 9.7, "Molière": 17.0}, "of_the_methods_but_Hartree–Fock": {"spread_in_%_of_r²SCAN's_distance": 0.5, "against_ZBL": "all stop the atoms closer together"}}, {"energy_eV": 1000, "distance_Å": {"r²SCAN": 0.3687, "LDA": 0.3676, "PBE0": 0.3686, "ωB97M-V": 0.3687, "Hartree–Fock": 0.3693, "MP2": 0.3685, "CCSD(T)": 0.3686, "ZBL": 0.3713, "Kr–C": 0.386, "Molière": 0.3924}, "formulas'_errors_in_%_of_r²SCAN's_distance": {"ZBL": 0.7, "Kr–C": 4.7, "Molière": 6.4}, "of_the_methods_but_Hartree–Fock": {"spread_in_%_of_r²SCAN's_distance": 0.3, "against_ZBL": "all stop the atoms closer together"}}, {"energy_eV": 3000, "distance_Å": {"r²SCAN": 0.2284, "LDA": 0.2281, "PBE0": 0.2284, "ωB97M-V": 0.2284, "Hartree–Fock": 0.2286, "MP2": 0.2284, "CCSD(T)": 0.2284, "ZBL": 0.2291, "Kr–C": 0.2348, "Molière": 0.2311}, "formulas'_errors_in_%_of_r²SCAN's_distance": {"ZBL": 0.3, "Kr–C": 2.8, "Molière": 1.2}, "of_the_methods_but_Hartree–Fock": {"spread_in_%_of_r²SCAN's_distance": 0.1, "against_ZBL": "all stop the atoms closer together"}}]}, "momentum_transfer_cross_section": {"about": "The classical scattering integral of 1 − cos θ over the impact area, at that energy in the centre-of-mass frame, by our own quadrature. A calculated curve counts only where it's positive, so the pair's attraction is left out. The nuclear stopping is the energy that the moving atom loses to one at rest, integrated over the impact area, and so is that area times half its loss in a head-on collision. It's for the elements' mean masses, and leaves out electronic stopping.", "values": [{"energy_eV": 100, "area_Å²": {"r²SCAN": 1.96, "LDA": 1.92, "PBE0": 1.95, "ωB97M-V": 1.95, "MP2": 1.95, "CCSD(T)": 1.96, "ZBL": 2.61, "Kr–C": 2.87, "Molière": 3.4}, "formulas'_errors_in_%_of_r²SCAN's_area": {"ZBL": 33.4, "Kr–C": 46.7, "Molière": 73.9}, "nuclear_stopping": {"O on Cr": {"energy_in_the_laboratory_eV": 131, "eV_Å²": {"r²SCAN": 92.1, "ZBL": 123.0}}, "Cr on O": {"energy_in_the_laboratory_eV": 425, "eV_Å²": {"r²SCAN": 299.0, "ZBL": 399.0}}}}, {"energy_eV": 300, "area_Å²": {"r²SCAN": 1.17, "LDA": 1.16, "PBE0": 1.17, "ωB97M-V": 1.17, "MP2": 1.17, "CCSD(T)": 1.17, "ZBL": 1.36, "Kr–C": 1.49, "Molière": 1.74}, "formulas'_errors_in_%_of_r²SCAN's_area": {"ZBL": 16.1, "Kr–C": 27.5, "Molière": 49.0}, "nuclear_stopping": {"O on Cr": {"energy_in_the_laboratory_eV": 392, "eV_Å²": {"r²SCAN": 165.0, "ZBL": 192.0}}, "Cr on O": {"energy_in_the_laboratory_eV": 1275, "eV_Å²": {"r²SCAN": 537.0, "ZBL": 624.0}}}}, {"energy_eV": 1000, "area_Å²": {"r²SCAN": 0.579, "LDA": 0.576, "PBE0": 0.579, "ωB97M-V": 0.58, "MP2": 0.579, "CCSD(T)": 0.579, "ZBL": 0.593, "Kr–C": 0.647, "Molière": 0.701}, "formulas'_errors_in_%_of_r²SCAN's_area": {"ZBL": 2.4, "Kr–C": 11.6, "Molière": 21.1}, "nuclear_stopping": {"O on Cr": {"energy_in_the_laboratory_eV": 1308, "eV_Å²": {"r²SCAN": 273.0, "ZBL": 279.0}}, "Cr on O": {"energy_in_the_laboratory_eV": 4250, "eV_Å²": {"r²SCAN": 886.0, "ZBL": 907.0}}}}, {"energy_eV": 3000, "area_Å²": {"r²SCAN": 0.242, "LDA": 0.241, "PBE0": 0.242, "ωB97M-V": 0.242, "MP2": 0.242, "CCSD(T)": 0.242, "ZBL": 0.245, "Kr–C": 0.261, "Molière": 0.262}, "formulas'_errors_in_%_of_r²SCAN's_area": {"ZBL": 1.0, "Kr–C": 7.8, "Molière": 8.0}, "nuclear_stopping": {"O on Cr": {"energy_in_the_laboratory_eV": 3923, "eV_Å²": {"r²SCAN": 342.0, "ZBL": 345.0}}, "Cr on O": {"energy_in_the_laboratory_eV": 12750, "eV_Å²": {"r²SCAN": 1110.0, "ZBL": 1120.0}}}}]}, "electronic_states": {"about": "In r²SCAN. The screening is the energy as a share of the bare nuclei's repulsion. The spin is the excess of electrons with one spin over those with the other, or 2S. Where S² is well over S(S + 1), the determinant mixes several spin states, and its spin needn't be the true ground state's. Other methods' spins are given where their lowest configuration's differs. A dipole is positive if the second atom's end is. The next configuration's energy is over the lowest's, and is given only where one that was run lies within 1 eV. It has to differ in its numbers of σ, π, δ or φ electrons, or of doubly filled orbitals.", "values": [{"distance_Å": 0.125, "screening": 0.43, "electrons": "15 σ, 13 π, 4 δ", "spin": 2, "S²": 2.0, "highest_filled_level_eV": -3.74, "dipole_D": -0.86, "spin_in_other_methods": {"LDA": 0, "ωB97M-V": 0, "CCSD(T)": 0}, "next_configuration_eV": 0.34, "starts_tried": 11}, {"distance_Å": 0.15, "screening": 0.376, "electrons": "15 σ, 13 π, 4 δ", "spin": 2, "S²": 2.0, "highest_filled_level_eV": -3.68, "dipole_D": -0.76, "spin_in_other_methods": {"LDA": 0, "ωB97M-V": 0, "CCSD(T)": 0}, "next_configuration_eV": 0.32, "starts_tried": 12}, {"distance_Å": 0.2, "screening": 0.287, "electrons": "16 σ, 12 π, 4 δ", "spin": 0, "S²": 0.0, "highest_filled_level_eV": -3.66, "dipole_D": -2.3, "spin_in_other_methods": {"Hartree–Fock": 2}, "next_configuration_eV": 0.19, "starts_tried": 11}, {"distance_Å": 0.25, "screening": 0.222, "electrons": "16 σ, 12 π, 4 δ", "spin": 0, "S²": 0.0, "highest_filled_level_eV": -3.77, "dipole_D": -0.6, "next_configuration_eV": 0.71, "starts_tried": 8}, {"distance_Å": 0.3, "screening": 0.176, "electrons": "16 σ, 12 π, 4 δ", "spin": 0, "S²": 0.0, "highest_filled_level_eV": -4.0, "dipole_D": 0.08, "next_configuration_eV": 0.86, "starts_tried": 8}, {"distance_Å": 0.35, "screening": 0.143, "electrons": "16 σ, 12 π, 4 δ", "spin": 0, "S²": 0.0, "highest_filled_level_eV": -4.11, "dipole_D": 0.12, "next_configuration_eV": 0.73, "starts_tried": 8}, {"distance_Å": 0.4, "screening": 0.118, "electrons": "16 σ, 12 π, 4 δ", "spin": 0, "S²": 0.0, "highest_filled_level_eV": -4.11, "dipole_D": -0.29, "spin_in_other_methods": {"Hartree–Fock": 2}, "next_configuration_eV": 0.51, "starts_tried": 8}, {"distance_Å": 0.45, "screening": 0.0963, "electrons": "16 σ, 12 π, 4 δ", "spin": 0, "S²": 0.0, "highest_filled_level_eV": -4.07, "dipole_D": -0.9, "spin_in_other_methods": {"Hartree–Fock": 2}, "next_configuration_eV": 0.3, "starts_tried": 12}, {"distance_Å": 0.5, "screening": 0.0771, "electrons": "16 σ, 12 π, 4 δ", "spin": 2, "S²": 2.0, "highest_filled_level_eV": -3.09, "dipole_D": -0.41, "next_configuration_eV": 0.96, "starts_tried": 20}, {"distance_Å": 0.6, "screening": 0.0478, "electrons": "17 σ, 12 π, 3 δ", "spin": 2, "S²": 2.0, "highest_filled_level_eV": -3.12, "dipole_D": -2.14, "spin_in_other_methods": {"LDA": 0, "MP2": 0}, "next_configuration_eV": 0.5, "starts_tried": 19}, {"distance_Å": 0.7, "screening": 0.0294, "electrons": "17 σ, 12 π, 3 δ", "spin": 2, "S²": 2.0, "highest_filled_level_eV": -3.05, "dipole_D": -3.15, "next_configuration_eV": 0.8, "starts_tried": 20}, {"distance_Å": 0.8, "screening": 0.0183, "electrons": "17 σ, 12 π, 3 δ", "spin": 2, "S²": 2.0, "highest_filled_level_eV": -3.1, "dipole_D": -3.31, "spin_in_other_methods": {"Hartree–Fock": 4}, "next_configuration_eV": 0.96, "starts_tried": 19}, {"distance_Å": 0.9, "screening": 0.0114, "electrons": "17 σ, 12 π, 3 δ", "spin": 2, "S²": 2.0, "highest_filled_level_eV": -2.71, "dipole_D": -2.8, "spin_in_other_methods": {"Hartree–Fock": 4}, "next_configuration_eV": 0.87, "starts_tried": 22}, {"distance_Å": 1.0, "screening": 0.0068, "electrons": "17 σ, 12 π, 3 δ", "spin": 2, "S²": 2.01, "highest_filled_level_eV": -2.92, "dipole_D": -2.22, "spin_in_other_methods": {"Hartree–Fock": 4}, "next_configuration_eV": 0.45, "starts_tried": 25}, {"distance_Å": 1.1, "screening": 0.00349, "electrons": "17 σ, 12 π, 3 δ", "spin": 2, "S²": 2.01, "highest_filled_level_eV": -3.4, "dipole_D": -1.5, "spin_in_other_methods": {"Hartree–Fock": 4}, "next_configuration_eV": 0.19, "starts_tried": 23}, {"distance_Å": 1.2, "screening": 0.00108, "electrons": "17 σ, 13 π, 2 δ", "spin": 4, "S²": 6.01, "highest_filled_level_eV": -3.43, "dipole_D": 0.06, "spin_in_other_methods": {"LDA": 2, "ωB97M-V": 2, "MP2": 2, "CCSD(T)": 2}, "next_configuration_eV": 0.15, "starts_tried": 36}, {"distance_Å": 1.3, "screening": -0.000654, "electrons": "17 σ, 13 π, 2 δ", "spin": 4, "S²": 6.02, "highest_filled_level_eV": -3.78, "dipole_D": 1.09, "spin_in_other_methods": {"ωB97M-V": 2, "MP2": 2, "CCSD(T)": 2}, "next_configuration_eV": 0.51, "starts_tried": 26}, {"distance_Å": 1.4, "screening": -0.00178, "electrons": "17 σ, 13 π, 2 δ", "spin": 4, "S²": 6.04, "highest_filled_level_eV": -4.16, "dipole_D": 2.07, "next_configuration_eV": 0.82, "starts_tried": 26}]}, "convergence_with_the_basis": [{"distance_Å": 0.25, "r²SCAN_eV": {"double_zeta": 2481.2, "triple_zeta": 2459.0, "quadruple_zeta": 2458.3}, "triple_over_quadruple_in_%": 0.0}, {"distance_Å": 0.6, "r²SCAN_eV": {"double_zeta": 225.7, "triple_zeta": 220.1, "quadruple_zeta": 219.7}, "triple_over_quadruple_in_%": 0.2}, {"distance_Å": 0.9, "r²SCAN_eV": {"double_zeta": 36.06, "triple_zeta": 35.1, "quadruple_zeta": 34.97}, "triple_over_quadruple_in_%": 0.4}, {"distance_Å": 1.2, "r²SCAN_eV": {"double_zeta": 2.53, "triple_zeta": 2.488, "quadruple_zeta": 2.482}, "triple_over_quadruple_in_%": 0.2}], "against_VASP": {"about": "How close VASP's PAW files can come. These are other runs than those above: r²SCAN without spin and with Fermi smearing of 0.3 eV, for the pair and its atoms, so that both codes treat spin and occupations alike. The values are free energies. VASP had its PBE-made files, a cubic box of 11 Å and the stated cutoff. Its error is against PySCF with all electrons, and includes those of its frozen cores, its overlapping spheres, its cutoff and its box, and that of PySCF's basis. The box's reached 3.5% in tests with Cs, at 3 eV. VASP's error is given as a percentage only where the all-electron repulsion is over 3 eV. A null is a run that didn't converge or finish, as VASP's may not where its spheres overlap far.", "values": [{"distance_Å": 0.7, "all_electrons_eV": 110.0, "VASP_eV": {"O and Cr at 400 eV": 116.4, "O and Cr_pv at 400 eV": 154.4, "O_h_GW and Cr_sv_GW at 900 eV": 130.3}, "error_in_%": {"O and Cr at 400 eV": 5.9, "O and Cr_pv at 400 eV": 40.4, "O_h_GW and Cr_sv_GW at 900 eV": 18.4}}, {"distance_Å": 0.8, "all_electrons_eV": 57.26, "VASP_eV": {"O and Cr at 400 eV": 70.29, "O and Cr_pv at 400 eV": 84.33, "O_h_GW and Cr_sv_GW at 900 eV": 65.17}, "error_in_%": {"O and Cr at 400 eV": 22.8, "O and Cr_pv at 400 eV": 47.3, "O_h_GW and Cr_sv_GW at 900 eV": 13.8}}, {"distance_Å": 0.9, "all_electrons_eV": 29.0, "VASP_eV": {"O and Cr at 400 eV": 40.0, "O and Cr_pv at 400 eV": 44.15, "O_h_GW and Cr_sv_GW at 900 eV": 31.68}, "error_in_%": {"O and Cr at 400 eV": 37.9, "O and Cr_pv at 400 eV": 52.3, "O_h_GW and Cr_sv_GW at 900 eV": 9.2}}, {"distance_Å": 1.0, "all_electrons_eV": 12.68, "VASP_eV": {"O and Cr at 400 eV": 19.84, "O and Cr_pv at 400 eV": 20.6, "O_h_GW and Cr_sv_GW at 900 eV": 13.63}, "error_in_%": {"O and Cr at 400 eV": 56.4, "O and Cr_pv at 400 eV": 62.4, "O_h_GW and Cr_sv_GW at 900 eV": 7.5}}, {"distance_Å": 1.1, "all_electrons_eV": 2.72, "VASP_eV": {"O and Cr at 400 eV": 6.817, "O and Cr_pv at 400 eV": 6.57, "O_h_GW and Cr_sv_GW at 900 eV": 3.064}}, {"distance_Å": 1.2, "all_electrons_eV": -3.33, "VASP_eV": {"O and Cr at 400 eV": -1.103, "O and Cr_pv at 400 eV": -1.539, "O_h_GW and Cr_sv_GW at 900 eV": -3.189}}, {"distance_Å": 1.3, "all_electrons_eV": -6.77, "VASP_eV": {"O and Cr at 400 eV": -5.565, "O and Cr_pv at 400 eV": -5.927, "O_h_GW and Cr_sv_GW at 900 eV": -6.687}}, {"distance_Å": 1.4, "all_electrons_eV": -8.485, "VASP_eV": {"O and Cr at 400 eV": -7.84, "O and Cr_pv at 400 eV": -8.074, "O_h_GW and Cr_sv_GW at 900 eV": -8.426}}, {"distance_Å": 1.5, "all_electrons_eV": -9.107, "VASP_eV": {"O and Cr at 400 eV": -8.776, "O and Cr_pv at 400 eV": -8.904, "O_h_GW and Cr_sv_GW at 900 eV": -9.063}}, {"distance_Å": 1.6, "all_electrons_eV": -9.072, "VASP_eV": {"O and Cr at 400 eV": -8.91, "O and Cr_pv at 400 eV": -8.969, "O_h_GW and Cr_sv_GW at 900 eV": -9.034}}, {"distance_Å": 1.8, "all_electrons_eV": -8.048, "VASP_eV": {"O and Cr at 400 eV": -8.004, "O and Cr_pv at 400 eV": -8.001, "O_h_GW and Cr_sv_GW at 900 eV": -8.016}}]}, "run_times": ["a free atom's levels in PySCF, in r²SCAN and then Hartree–Fock, to choose its frozen core, 2 runs (1 atoms): 2 to 7 s each on 16 vCPUs (AMD EPYC).", "all-electron runs of a free atom in PySCF: a search of its configurations in r²SCAN, and then LDA, PBE0, ωB97M-V, Hartree–Fock, MP2 and CCSD(T), 2 runs (1 atoms): 5 to 78 s each on 16 vCPUs (AMD EPYC, Intel Xeon).", "all-electron runs of the pair at each distance in PySCF: a search of its configurations in r²SCAN, and then LDA, PBE0, ωB97M-V, Hartree–Fock, MP2 and CCSD(T) (2 atoms): 3,293 s on 16 vCPUs (AMD EPYC).", "a search of the pair's configurations, in all-electron Hartree–Fock in PySCF (2 atoms): 122 s on 16 vCPUs (Intel Xeon).", "all-electron runs of a free atom in PySCF, from each high-spin filling of its s and d orbitals: r²SCAN, LDA, PBE0, ωB97M-V, Hartree–Fock, MP2 and CCSD(T) (1 atoms): 167 s on 16 vCPUs (AMD EPYC).", "all-electron r²SCAN single points without spin in PySCF, of the pair and its atoms (2 atoms): 94 s on 16 vCPUs (AMD EPYC)."]}